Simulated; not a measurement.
{"formula": "BaHfH6", "space_group": "P2/c", "property": "electric field gradients and quadrupole couplings", "method": {"name": "r²SCAN", "program": "dft", "known_error": "In our tests on 74 crystals, 83 quadrupole couplings of various elements lay typically 10% from the measured ones, and within 25% four times in five, though small ones can be far off."}, "notes": ["The gradients are for atoms at rest. Vzz is the tensor's principal value of largest size. A coupling is the size of eQVzz/h, for the isotope's tabulated quadrupole moment Q (Stone, IAEA, INDC(NDS)-0833, 2021). A site's number counts its element's sites in the structure's order.", "Spin–orbit coupling is left out, which can move the gradients at and beside Hf. In our tests it moved some heavy elements' by next to nothing, and Bi's in Bi₂Se₃ by over half.", "Our tests had no ²H.", "The remaining notes are on the crystal's structure and ground state.", "The gap in r²SCAN is typically 20 to 30% too narrow, by our tests."], "caution": "Some of these results are doubtful; see the notes after them.", "structure": {"cell": {"a": 6.761, "b": 4.352, "c": 6.878, "beta": 116.86}, "sites": [["Ba", "2e", 0, 0.1351, 0.25], ["Hf", "2f", 0.5, 0.51, 0.25], ["H", "4g", 0.1905, 0.3541, 0.6613], ["H", "4g", 0.3154, 0.1595, 0.1143], ["H", "4g", 0.3935, 0.3232, 0.4491]], "relaxed_in": "r²SCAN", "starting_structure": "a guess, made by putting other elements into another crystal's structure, and relaxing or resizing it with learned potentials"}, "values": {"sites": {"Ba": {"Vzz_1e21_V_per_m2": -13.5, "asymmetry": 0.61, "Vzz_axis": "at 21° to the line to its nearest atom, an H", "isotope": "137Ba", "quadrupole_coupling_size_MHz": 77.2, "highest_NQR_line_MHz": 41.0}, "Hf": {"Vzz_1e21_V_per_m2": 27.1, "asymmetry": 0.46, "isotope": "177Hf", "quadrupole_coupling_size_MHz": 2205, "highest_NQR_line_MHz": 462}, "H1": {"Vzz_1e21_V_per_m2": 0.54, "asymmetry": 0.15, "isotope": "2H", "quadrupole_coupling_size_MHz": 0.037, "highest_NQR_line_MHz": 0.029}, "H2": {"Vzz_1e21_V_per_m2": 0.69, "asymmetry": 0.15, "isotope": "2H", "quadrupole_coupling_size_MHz": 0.047, "highest_NQR_line_MHz": 0.037}, "H3": {"Vzz_1e21_V_per_m2": 0.64, "asymmetry": 0.9, "isotope": "2H", "quadrupole_coupling_size_MHz": 0.044, "highest_NQR_line_MHz": 0.043}}}, "ground_state": {"method": "r²SCAN", "program": "dft", "energy_above_hull_meV_per_atom": 0, "magnetic_order": "none"}, "notes_on_the_results": {"notes": ["Where the asymmetry is near 1, Vzz's sign and axis say little."]}, "run_times": {"this_property": ["r²SCAN single point with electric field gradients (16 atoms, 224 k-points): 9 s on 16 vCPUs (Intel Xeon)."]}}